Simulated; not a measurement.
{"formula": "Sr4LaMn5O15", "space_group": "C2/m", "property": "magnetic ground state among collinear orders", "method": {"name": "r²SCAN+U (U = 1.7 eV on Mn)", "program": "dft", "known_error": "On oxides and halides with a U in our tests, it told rightly whether a magnet has a net moment or is an antiferromagnet in 158 of 184, missed measured ordered moments by 0.3 μB on average, and gave an order to 10 of 11 that really have none. Its competing phases and elements may have used any of our builds. Put on one zero, their energies agreed within 0.13 meV per atom in nine of ten, but about one magnetic run in fifty ended in another state."}, "notes": ["The moments are spins alone, and a site's is that within a sphere whose radius is about 0.4 of its atom's shortest bond.", "A label such as Mn1 counts that element's sites, in the structure's order.", "In our tests on oxides, the gap in r²SCAN with a U missed measured ones by 0.5 eV on average, and was about as often too wide as too narrow."], "caution": "Some of these results are doubtful; see the notes after them.", "values": {"magnetic_order": "antiferromagnetic", "kind_of_order_is_decided_in_this_method": true, "net_moment_μB_per_formula_unit": 0.0, "site_moments_μB": {"Mn1": [2.61, -2.61], "Mn2": [2.85, -2.85], "Mn3": [2.65, -2.65], "O2": [0.05, -0.05, 0.0]}, "list_of_orders": [{"order": "spins opposed in none of the Mn2–Mn3 pairs at 3.81 Å, half of the Mn2–Mn2 pairs at 3.81 Å, none of the Mn1–Mn2 pairs at 3.83 Å and half of the Mn2–Mn3 pairs at 3.83 Å", "energy_meV_per_magnetic_atom": -0.3}, {"order": "parallel spins", "energy_meV_per_magnetic_atom": 0}, {"order": "spins opposed in all of the Mn2–Mn3 pairs at 3.81 Å, none of the Mn2–Mn2 pairs at 3.81 Å, all of the Mn1–Mn2 pairs at 3.83 Å and none of the Mn2–Mn3 pairs at 3.83 Å", "energy_meV_per_magnetic_atom": 3.2}, {"order": "the ground state's order (spins opposed in all of the Mn2–Mn3 pairs at 3.81 Å, half of the Mn2–Mn2 pairs at 3.81 Å, all of the Mn1–Mn2 pairs at 3.83 Å and half of the Mn2–Mn3 pairs at 3.83 Å)", "energy_meV_per_magnetic_atom": 4.3}, {"order": "spins opposed in all of the Mn2–Mn3 pairs at 3.81 Å, all of the Mn2–Mn2 pairs at 3.81 Å, all of the Mn1–Mn2 pairs at 3.83 Å and all of the Mn2–Mn3 pairs at 3.83 Å", "energy_meV_per_magnetic_atom": 100}]}, "structure": {"cell": {"a": 16.126, "b": 5.431, "c": 6.623, "beta": 105.18}, "sites": [["Sr", "4i", 0.2006, 0, 0.7996], ["Sr", "4i", 0.3996, 0, 0.5979], ["La", "2a", 0, 0, 0], ["Mn", "2c", 0, 0, 0.5], ["Mn", "4i", 0.201, 0, 0.3023], ["Mn", "4i", 0.399, 0, 0.0995], ["O", "2b", 0, 0.5, 0], ["O", "4f", 0.25, 0.25, 0.5], ["O", "4i", 0.0983, 0, 0.3947], ["O", "4i", 0.2998, 0, 0.1975], ["O", "8j", 0.0486, 0.2456, 0.7025], ["O", "8j", 0.1461, 0.249, 0.0954]], "relaxed_in": "r²SCAN+U (U = 1.7 eV on Mn)", "starting_structure": "a calculated one from the Alexandria database"}, "ground_state": {"method": "r²SCAN+U", "program": "dft", "energy_above_hull_meV_per_atom": 13}, "notes_on_the_results": {"notes": ["By their coarse meshes of k-points, the list's energies can be several meV off.", "Spins are opposed in all of the Mn2–Mn3 pairs at 3.77 Å and in all of the Mn1–Mn2 pairs at 3.80 Å. The spins form alternating (110) layers, 1.0 Å apart. The pairs that O bridges at over 140° are Mn–O–Mn at 3.77 Å (179°) and 3.80 Å (177°), all opposed; Mn–O–Mn at 3.82 Å (180°), 2/3 opposed; and Mn–O–Mn at 3.85 Å (176 to 178°), half opposed.", "This is the lowest state found from 29 collinear starts. The list's distances and energies, per Mn, are from rougher runs with fewer k-points, on the structure relaxed from parallel spins. With the two compared states relaxed and with the full k-points, this state lies 17.4 meV per Mn below parallel spins. The order that is lowest in the list ends 12.2 meV per Mn above this one. The list leaves out further states, from +4.4 up.", "In its magnetic order, a distortion strains the crystal by up to 1.2% and shifts atoms by up to 0.03 Å, which is averaged out in the structure that is given. Before that averaging, Mn2 has 6 O at 1.89 to 2.01 Å; Mn3 has 6 O at 1.88 to 1.98 Å.", "The electrons with a U may settle in several states, and this is the lowest that a search found in this cell."]}}